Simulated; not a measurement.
{"formula": "Mg3Ga4Ge2", "space_group": "P-62m", "property": "relaxed structure and formation energy", "method": {"name": "r²SCAN", "program": "dft", "known_error": "On alloys and other crystals with few anions or none in our tests, it missed measured formation enthalpies by 0.05 eV per atom and volumes by 1.5% on average. Its competing phases and elements may have used any of our builds. Put on one zero, their energies agreed within 0.13 meV per atom in nine of ten, but about one magnetic run in fifty ended in another state."}, "notes": ["A learned potential took the relaxation's first steps, and DFT finished it. No distortion of lower symmetry was looked for, except any that an order of spins or orbitals brings, so the crystal may be unstable against one.", "The hull is built from a list of measured and predicted phases of these elements, in the same method. Most of those were relaxed by a learned potential and then loosely by DFT, which in a few left the potential's cell as it was.", "The states at the Fermi level are averaged over about 0.1 eV.", "A label such as Ga1 counts that element's sites, in the structure's order.", "The formation energy is relative to hcp Mg, α-Ga and diamond Ge.", "Our list of phases has no other structure of this formula, so none was compared."], "values": {"formation_energy_eV_per_atom": -0.076, "energy_above_hull_meV_per_atom": 100, "cohesive_energy_eV_per_atom": 2.77, "band_gap_eV": 0.0, "states_at_fermi_level_per_eV_per_atom": 0.33, "unenhanced_sommerfeld_coefficient_mJ_per_K2_per_mol_of_atoms": 0.79, "density_g_per_cm3": 4.92, "volume_Å3_per_atom": 18.64, "magnetic_order": "none", "dimensions_of_bonding": 3, "is_polar": false, "nearest_neighbours_Å": {"Ga–Ge": 2.61, "Ga–Ga": 2.69, "Mg–Ga": 2.84}, "neighbours": {"Mg": "7 Ga (1 at 2.84, 2 at 3.06 and 4 at 3.21 Å) and 4 Ge at 2.91 Å", "Ga1": "6 Ga at 2.69 Å and 3 Mg at 2.84 Å", "Ga2": "2 Ge at 2.61 Å, 4 Ga (2 at 2.69 and 2 at 3.07 Å) and 6 Mg (2 at 3.06 and 4 at 3.21 Å)", "Ge": "3 Ga at 2.61 Å and 6 Mg at 2.91 Å"}, "shortest_distances_of_other_pairs_Å": {"Mg–Mg": 3.62, "Ge–Ge": 3.99}, "lowest_mixture_of_other_formulas": [{"formula": "Mg2Ge", "space_group": "Fm-3m", "share_of_atoms": 0.5, "formation_energy_eV_per_atom": -0.351, "structure_is_from": "the Materials Project"}, {"formula": "Ga", "share_of_atoms": 0.444}, {"formula": "Ge", "share_of_atoms": 0.056}], "energy_above_that_mixture_meV_per_atom": 100}, "structure": {"cell": {"a": 6.916, "c": 4.049}, "sites": [["Mg", "3f", 0.4111, 0, 0], ["Ga", "1a", 0, 0, 0], ["Ga", "3g", 0.7435, 0, 0.5], ["Ge", "2d", "1/3", "2/3", 0.5]], "relaxed_in": "r²SCAN", "before_relaxation": {"source": "a calculated one from the Alexandria database", "space_group": "P-62m", "cell": {"a": 6.872, "c": 4.264}, "sites": [["Mg", "3f", 0.4195, 0, 0], ["Ga", "1a", 0, 0, 0], ["Ga", "3g", 0.7512, 0, 0.5], ["Ge", "2d", "1/3", "2/3", 0.5]]}}, "notes_on_the_results": {"notes": ["No moments survive from a start with parallel spins."]}, "run_times": {"relaxation_and_ground_state": ["The learned potential PET-MAD, first guess at the structure, which DFT may not use (9 atoms): 14 s on 4 vCPUs (AMD EPYC).", "r²SCAN single point, 4 runs (9 atoms): from 9 s (96 k-points, spin-polarised) to 15 s (225 k-points, spin-polarised, light settings) on 4 vCPUs (AMD EPYC), summing to 47 s.", "r²SCAN relaxation (9 atoms, 243 k-points, 6 steps): 13 s on 4 vCPUs (AMD EPYC).", "r²SCAN relaxation (9 atoms, 588 k-points, 7 steps): 13 s on 16 vCPUs (AMD EPYC).", "r²SCAN single point with band energies (9 atoms, 360 k-points, bands at 134 k-points): 11 s on 16 vCPUs (AMD EPYC).", "Together these used 11 vCPU-minutes."]}}